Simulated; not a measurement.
{"property": "XPS core-level shifts at a defect", "host": "monoclinic ZrO₂", "formula": "ZrO2", "space_group": "P2_1/c", "defect": "Ge on a site of Zr next to Hf on a site of Zr", "symbol": "Ge_Zr–Hf_Zr(-2)", "charge": -2, "series": ["Core-level shifts of Ge in monoclinic ZrO₂", "Core-level shifts of Hf in monoclinic ZrO₂", "Core-level shifts of the host's atoms around a guest on a site of Zr next to Hf on a site of Zr in monoclinic ZrO₂"], "method": "Every value is calculated by DFT, and not measured, in the plane-wave PAW program VASP 6.6.1. The cell has 144 sites, on a lattice from r²SCAN in our DFT code, with one mean-value k-point, a cutoff of 410 eV, a finer grid for the density than usual and the PAW files Ge_d_GW, Hf_sv_GW, O and Zr_sv. The start is the lowest state of this charge in an earlier search of many sites, shapes and spins, in r²SCAN and HSE06. Its relaxation is in the meta-GGA r²SCAN, as a closed shell. That state's bonds, charges and core levels are used to choose at most three atoms, within 5.5 Å of the defect. On that structure, r²SCAN, the screened hybrid HSE06 and the GGA PBEsol give each one's binding energy as the difference of two total energies (ΔSCF), without and with a whole core hole. Its electron leaves the cell, the valence electrons relax, and the atoms and the other core electrons are held. The hole has no spin, and there is no spin–orbit coupling. Such an energy holds a constant of the PAW file, so only its shift is given, from a reference in the same supercell. Our own code aligns each cell with the perfect one by its far atoms' core levels, and takes out the potential of a charged defect's images, as Kumagai and Oba's point charges (Phys. Rev. B 89, 195205) in the crystal's calculated static permittivity. Bader charges are from critic2, with the smooth valence density summed in the whole density's basins, so they can differ from all-electron ones. The warm-ups start from neutral atoms' density, which in a charged cell draws a harmless warning from VASP's mixer (BRMIX).", "definitions": "A positive shift is to a higher binding energy. It's that between two peaks of one sample, with one Fermi level, in the limit of few defects. A defect that moves the Fermi level also moves all the peaks together, which isn't counted. A charged defect's own potential is counted, with no screening by free carriers or by a nearby defect of the other sign. The initial-state part is from the Kohn–Sham core level in the ground state, and the screening part is the rest, which is negative where the electrons screen the hole better than at the reference. The final state is the one that an SCF with a closed shell reached, and there are no satellites, widths or intensities. Few atoms lie beside a dilute defect, so a shift doesn't show that its peak could be seen. A small v is a vacancy.", "lab_check": "This method missed its lab check, whose mark was a mean miss of 25%. On 36 shifts of a host's atom with one or two known bonds changed, r²SCAN's mean miss was 0.63 eV, or 56% of the measured shifts' mean size (59% in HSE06 and 52% in PBEsol). Of the 34 that were measured at 0.3 eV or more, it gave 33 the right sign and 1 almost no shift, but it gave the smaller shift of Si–H in silicon the wrong sign. All are lines of O, C, Si, Ge or As, so no metal's line was checked, and none was measured at a lone defect in a bulk crystal. They are of the same bond at a surface, at an interface or in a film, where its strain, screening and charge differ. Our shift was too large in 13 of the 14 where our defect was charged (mostly O–H), and too small in 15 of the 22 where it was neutral. On 6 shifts between two forms of a guest, mostly in heavily doped or implanted samples, r²SCAN's mean miss was 2.55 eV (89%), with every sign right. Most of that miss is from two shifts in SiO₂ between forms of opposite charge, which it made about 2.5 times too large.", "known_error": "In our tests in r²SCAN, a cell about twice as large moved 35 shifts at 16 charged defects by a mean 0.02 eV (1.5% of their mean size) and at most 0.08, and 12 shifts at 6 neutral ones by a mean 0.04 eV (6%) and at most 0.15, at a deep defect in silicon. A cutoff of 600 eV with harder PAW files for the light elements moved 20 shifts by a mean 0.01 eV (0.7%). Like atoms' core levels in the perfect cells differ by up to 0.04 eV, and mostly by under 0.01, so a shift of under 0.1 eV means little. Searching 61 defects again, with three times the random moves, found a lower state at 7 of their 183 stable charges (4%).", "notes": ["In our tests on a few gas molecules, this PAW file for Hf, with its frozen core, made Hf 4f shifts from the HfO₂ molecule's line about 0.3 eV (19%) larger than all-electron ΔSCF's in PySCF."], "lines": [{"line": "Ge 2p", "atom": "Ge1", "which": "the defect's own Ge", "neighbours_in_r²SCAN": "3 O at 1.94 to 2.03 Å", "Bader_charge_in_r²SCAN_e": 1.42, "against": "the line of Ge_Zr(0) in the same crystal", "shift_eV": {"r²SCAN": -2.19, "HSE06": -2.28, "PBEsol": -1.98}, "agreement_between_methods": "The three methods agree on the sign. They span 0.30 eV, or 14% of their mean size.", "parts_in_r²SCAN_eV": {"initial_state": -2.2, "screening": 0.01}, "alignment_and_images_included_in_r²SCAN_eV": -0.29, "reference_sites_in_r²SCAN": [{"neighbours": "6 O at 1.86 to 2.18 Å", "Bader_charge_e": 2.47}]}, {"line": "Hf 4f", "atom": "Hf2", "which": "the defect's own Hf", "neighbours_in_r²SCAN": "7 O at 2.05 to 2.26 Å", "Bader_charge_in_r²SCAN_e": 2.64, "against": "the line of Hf_Zr(0) in the same crystal", "shift_eV": {"r²SCAN": -0.39, "HSE06": -0.4, "PBEsol": -0.4}, "agreement_between_methods": "The three methods agree on the sign. They span 0.01 eV, or 3% of their mean size.", "parts_in_r²SCAN_eV": {"initial_state": -0.31, "screening": -0.08}, "alignment_and_images_included_in_r²SCAN_eV": -0.39, "reference_sites_in_r²SCAN": [{"neighbours": "7 O at 2.04 to 2.25 Å", "Bader_charge_e": 2.66}]}, {"line": "O 1s", "atom": "O5", "which": "the O whose bonds the defect changes most, or one of several such, which is on or near a site of its own, 2.0 Å from the nearest part of the defect", "neighbours_in_r²SCAN": "1 Ge at 2.03 Å, 1 Zr at 2.05 Å and 1 Hf at 2.07 Å", "Bader_charge_in_r²SCAN_e": -1.31, "against": "the line of O on the same kind of site in the perfect crystal", "shift_eV": {"r²SCAN": -0.36, "HSE06": -0.42, "PBEsol": -0.36}, "shift_from_the_mean_line_of_all_its_sites_eV": {"r²SCAN": -0.58, "HSE06": -0.67, "PBEsol": -0.58}, "agreement_between_methods": "The three methods agree on the sign. They span 0.06 eV, or 16% of their mean size.", "parts_in_r²SCAN_eV": {"initial_state": -0.28, "screening": -0.08}, "alignment_and_images_included_in_r²SCAN_eV": -0.4, "reference_sites_in_r²SCAN": [{"share": 0.5, "neighbours": "4 Zr at 2.15 to 2.27 Å", "Bader_charge_e": -1.36, "shift_from_the_mean_eV": 0.22}, {"is_this_atom's": true, "share": 0.5, "neighbours": "3 Zr at 2.05 to 2.16 Å", "Bader_charge_e": -1.3, "shift_from_the_mean_eV": -0.22}]}], "structure_in_r²SCAN": {"shape": "One Ge lies 0.30 Å from a 7-fold site of Zr, with 3 O at 1.94 to 2.03 Å. One Hf lies on a 7-fold site of Zr, with 7 O at 2.05 to 2.26 Å. Those two atoms are 3.12 Å apart.", "largest_force_eV_per_Å": 0.03, "triplet_above_the_closed_shell_at_this_structure_and_k_point_eV": 2.43, "nearest_and_most_shifted_atoms": {"columns": "atom, x, y and z (Å from the defect's middle), Bader charge (e), and initial-state shift (eV; Ge 2p, Hf 4f, O 1s and Zr 3d) from its own site in the perfect crystal, or for one of the defect's own atoms from its reference", "rows": ["Ge1 1.113 -0.237 1.069 +1.42 -2.20", "Hf2 -1.113 0.237 -1.069 +2.64 -0.31", "O3 -0.492 0.833 0.846 -1.31 -0.24", "O4 0.182 -1.752 1.891 -1.31 -0.36", "O5 0.575 -0.917 -0.771 -1.31 -0.28", "O6 0.118 1.719 -1.761 -1.32 -0.29", "O7 -1.755 -1.241 -2.461 -1.36 -0.24", "O8 -2.714 1.354 -0.104 -1.36 -0.35", "O9 -2.217 1.283 -2.695 -1.37 -0.24", "O10 -2.194 -1.329 0.152 -1.36 -0.26", "O11 2.181 1.437 2.730 -1.31 -0.78", "O12 3.156 -1.454 -0.001 -1.33 -0.80", "O13 2.651 1.498 -0.148 -1.31 -0.64", "O14 2.672 -1.391 2.956 -1.32 -0.79", "Zr15 1.858 -2.354 -1.471 +2.65 -0.40", "Zr16 -0.641 2.405 -3.676 +2.66 -0.24", "Zr17 4.050 0.224 -1.042 +2.67 -0.43", "Zr18 1.847 2.860 -1.469 +2.65 -0.43", "O19 4.532 1.645 3.439 -1.30 -0.46"]}, "references": {"Ge_Zr(0)": "One Ge lies on a 7-fold site of Zr, with 6 O at 1.86 to 2.18 Å.", "Hf_Zr(0)": "One Hf lies on a 7-fold site of Zr, with 7 O at 2.04 to 2.25 Å."}, "primitive_cell_Å": ["5.1534 0.0000 -0.0098", "0.0000 5.2249 0.0000", "-0.8617 0.0000 5.2606"], "supercell_matrix": [[-1, -2, -1], [1, -2, 1], [-2, 1, 1]], "nearest_image_Å": 12.5}, "run_times": ["r²SCAN relaxation in VASP, with core levels and a triplet's single point, 3 runs (144 atoms): 1,275 to 1,751 s each on 16 vCPUs (AMD EPYC, Intel Xeon).", "r²SCAN relaxation of the perfect cell in VASP, with core levels (144 atoms): 244 s on 16 vCPUs (Intel Xeon).", "r²SCAN single point in VASP, and its Bader charges in critic2, 4 runs (144 atoms): 326 to 722 s each on 16 vCPUs (AMD EPYC, Intel Xeon).", "r²SCAN single points without a core hole and with each, in VASP, from a semilocal warm-up, 4 runs (144 atoms): 432 to 912 s each on 16 vCPUs (Intel Xeon).", "HSE06 single point without a core hole, in VASP, from a semilocal warm-up, 4 runs (144 atoms): 681 to 1,280 s each on 16 vCPUs (AMD EPYC, Intel Xeon).", "HSE06 single point with a core hole, in VASP, from a semilocal warm-up, 7 runs (144 atoms): 877 to 1,644 s each on 16 vCPUs (AMD EPYC, Intel Xeon).", "PBEsol single points without a core hole and with each, in VASP, from a semilocal warm-up, 4 runs (144 atoms): 310 to 574 s each on 16 vCPUs (AMD EPYC, Intel Xeon).", "PBEsol single point without a core hole, in VASP, from a semilocal warm-up (144 atoms): 203 s on 16 vCPUs (AMD EPYC)."]}